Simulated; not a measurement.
{"formula": "Na3InS3", "space_group": "C2/c", "property": "Bader charges", "method": {"name": "r²SCAN+rVV10, with Bader's analysis of the density", "program": "our DFT code", "known_error": "In our tests on over 100 crystals, our DFT code's and VASP's mean charges of an element differed by 0.01 e in the median, and by about 0.3 e at most, in perchlorates, where our DFT code's match a calculation with all the electrons."}, "notes": ["Sites are numbered by element in the order of the structure's list, and are given only where an element's atoms differ by 0.05 e or more.", "A Bader charge is not an oxidation state: in a salt it's usually smaller, and in an alloy it also counts how the atoms share the space.", "Our own script averages the atoms' charges, and gives any maximum of the density on a bond between two like atoms of a non-metal or metalloid to those atoms.", "The remaining notes are on the crystal's structure and ground state.", "The gap in r²SCAN+rVV10 is typically 20 to 30% too narrow, by our tests."], "caution": "The crystal's structure or ground state is in some doubt; see the notes after the results.", "values": {"mean_charges_e": {"Na": 0.85, "In": 1.3, "S": -1.29}, "charges_of_unlike_sites_e": {"S1": -1.33, "S2": -1.34, "S3": -1.19}, "mean_basin_volumes_Å3": {"Na": 10.1, "In": 19.5, "S": 40.5}}, "structure": {"cell": {"a": 15.806, "b": 13.432, "c": 7.34, "beta": 117.96}, "sites": [["Na", "4e", 0, 0.0635, 0.25], ["Na", "4e", 0, 0.7764, 0.25], ["Na", "8f", 0.0931, 0.4186, 0.046], ["Na", "8f", 0.2028, 0.0665, 0.0911], ["In", "8f", 0.1727, 0.2443, 0.598], ["S", "8f", 0.1061, 0.3895, 0.6836], ["S", "8f", 0.1166, 0.0889, 0.6751], ["S", "8f", 0.1468, 0.2352, 0.2333]], "relaxed_in": "r²SCAN+rVV10", "starting_structure": "a measured one from the Crystallography Open Database"}, "ground_state": {"method": "r²SCAN+rVV10", "program": "our DFT code", "energy_above_hull_meV_per_atom": 17, "magnetic_order": "none"}, "notes_on_the_results": {"notes": ["The remaining notes are on the crystal's structure and ground state.", "Only estimates put some other structures of this formula higher, so one may still be lower. They rest partly on a stored DFT result in ABINIT's r²SCAN, shifted by a fit to the scale of our DFT code's r²SCAN+rVV10, and partly on a structure that a learned potential relaxed, and DFT didn't."]}, "run_times": {"this_property": ["Our DFT code, r²SCAN+rVV10 single point with Bader charges (28 atoms, 75 k-points): 24 s on 16 vCPUs (AMD EPYC)."]}}